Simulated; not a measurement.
{"formula": "RbBa2PuBr8", "space_group": "Pmmm", "property": "effective masses", "method": {"name": "r²SCAN+rVV10 without spin–orbit coupling or phonons, as the bare bands' conductivity masses, averaged over each edge's carriers at 300 K", "program": "The DFT code and BoltzTraP2 26.3.1"}, "notes": ["A carrier's mass is the harmonic mean over directions.", "The distance to the next band is the least at one k-point, among the states within 0.1 eV of the edge.", "A density-of-states mass is that of one band with both spins which would hold as many carriers.", "The moments are held in their order, which a real crystal may have lost at 300 K. Another order, even of nearly the same energy, can halve or double a heavy mass.", "Values are capped at 50 mₑ. A heavier mass is only rough, and the interpolation's noise can make it far too light.", "In reality an actinide's 5f bands are much changed by spin–orbit coupling and by correlation, which are left out, so the figures for any edge that is made of them are only a rough guide.", "Coordinates of k are in the reciprocal axes of the conventional cell.", "The remaining notes are on the crystal's structure and ground state.", "A partly filled 5f shell has several states in r²SCAN, and a calculation can end in one that is up to 0.1 eV per atom above the lowest, with another gap and another ranking of the magnetic orders.", "r²SCAN puts the filled 5f levels of plutonium too high and the empty ones too low, so the real gap may be much wider than r²SCAN's, as it was by 1.5 to 2 eV in our tests of three dioxides.", "With spin–orbit coupling a gap in r²SCAN+rVV10 is usually too narrow, so it needn't be nearer the real one than the gap without.", "r²SCAN+rVV10 can choose the wrong magnetic order, or give one to a crystal that really has none."], "caution": "Some of these results are doubtful; see the notes after them.", "structure": {"cell": {"a": 5.416, "b": 7.583, "c": 10.501}, "sites": [["Rb", "1a", 0, 0, 0], ["Ba", "2t", 0.5, 0.5, 0.247], ["Pu", "1c", 0, 0, 0.5], ["Br", "2o", 0.5, 0.2565, 0], ["Br", "2p", 0.5, 0.2213, 0.5], ["Br", "4u", 0, 0.2459, 0.2815]], "relaxed_in": "r²SCAN+rVV10", "starting_structure": "a calculated one from the Alexandria database"}, "values": {"electron_mass_mₑ": 38, "electron_masses_by_direction_mₑ": {"along a": 17, "along b": "over 50", "along c": "over 50"}, "electron_density_of_states_mass_mₑ": 8.5, "effective_density_of_conduction_states_at_300_K_per_cm3": 6.3e+20, "conduction_bottom_at": "zone-boundary point k = (0.5, 0, 0)", "distance_to_the_next_conduction_band_of_its_spin_eV": 0.0, "distance_to_the_conduction_bottom_of_the_other_spin_eV": 1.71, "hole_mass_mₑ": 9.4, "hole_masses_by_direction_mₑ": {"along a": 3.2, "along c": "over 50", "along b": "over 50"}, "hole_density_of_states_mass_mₑ": 6.4, "effective_density_of_valence_states_at_300_K_per_cm3": 4.1e+20, "valence_top_at": "Γ", "distance_to_the_next_valence_band_of_its_spin_eV": 0.2, "distance_to_the_valence_top_of_the_other_spin_eV": 0.66}, "ground_state": {"method": "r²SCAN+rVV10", "program": "dft", "energy_above_hull_meV_per_atom": 63, "magnetic_order": "ferromagnetic", "kind_of_order_is_decided_in_this_method": false}, "notes_on_the_results": {"notes": ["Electrons, whose edge lies at the zone-boundary point k = (0.5, 0, 0): 17.2 mₑ along a, 59 along b and 280 along c, with a harmonic mean of 38.1. Their density-of-states mass, that of one band with both spins which would hold as many carriers as all their valleys do, is 8.53 mₑ. At the edge's own wavevector, the next band of its spin lies 0.35 eV higher. Among the states within 0.1 eV of the edge, that vertical distance falls to zero. The other spin's edge lies about 1.71 eV higher.", "Holes, whose edge lies at Γ: 3.16 mₑ along a, 910 along c and 1900 along b, with a harmonic mean of 9.44. Their density-of-states mass, that of one band with both spins which would hold as many carriers as all their valleys do, is 6.39 mₑ. At the edge's own wavevector, the next band of its spin lies 0.28 eV lower. Among the states within 0.1 eV of the edge, that vertical distance falls to about 0.20 eV. The other spin's edge lies about 0.66 eV lower.", "HSE06 puts the conduction bottom at zone-boundary point k = (0, 0.5, 0), so the electrons' masses may differ from these.", "HSE06 puts the valence top at zone-boundary point k = (0, 0, 0.5), so the holes' masses may differ from these.", "The gap of these bands, 0.90 eV, is well under HSE06's, 2.99, so their edges may be other states than the real ones, or have other shapes.", "The remaining notes are on the crystal's structure and ground state.", "The crystal's relaxation moved far from the starting structure.", "The crystal's relaxation began in space group P2/m with 12 atoms in the primitive cell, and ended within 0.03 Å of the higher symmetry of space group Pmmm.", "The ground state's moments on plutonium are the spins alone, without the orbital moments that spin–orbit coupling brings. The real moments on plutonium, and their order, may be quite different, or they may vanish.", "The magnetic order is undecided, since the lowest states are too close to rank with confidence.", "The gap depends on the order: in r²SCAN+rVV10 and on the same k-points, another state, with opposed spins and no net moment, has a gap that is 0.11 eV wider."], "on_the_method": {"known_error": "We have no test on magnets or on bands as narrow as its electrons' and holes', whose masses depend strongly on the functional, and whose real carriers often hop as small polarons."}}, "run_times": {"this_property": ["r²SCAN+rVV10 single point with band energies, 4 runs (12 atoms, 96 k-points, spin-polarised): from 52 s (bands at 42 k-points) to 2.8 min (bands at 320 k-points) on 16 vCPUs (Intel Xeon), summing to 8.0 min.", "BoltzTraP2, band interpolation and Boltzmann transport (12 atoms, 5 bands, 150 irreducible k-points): 3 s on 4 vCPUs (AMD EPYC).", "Together these used 2.1 vCPU-hours."]}}